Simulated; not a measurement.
{"formula": "Sc4FeIr", "space_group": "C2/c", "property": "relaxed structure and formation energy", "method": {"name": "r²SCAN", "program": "dft", "known_error": "On magnetic metals in our tests, it missed measured formation enthalpies by 0.08 eV per atom and volumes by 2% on average. Its competing phases and elements may have used any of our builds. Put on one zero, their energies agreed within 0.13 meV per atom in nine of ten, but about one magnetic run in fifty ended in another state."}, "notes": ["A learned potential took the relaxation's first steps, and DFT finished it. No distortion of lower symmetry was looked for, except any that an order of spins or orbitals brings, so the crystal may be unstable against one.", "The values with spin–orbit coupling rest on a further run, with no atom moved and the spins started along c. All the others leave it out.", "The hull is built from a list of measured and predicted phases of these elements, in the same method. Most of those were relaxed by a learned potential and then loosely by DFT, which in a few left the potential's cell as it was.", "In our tests the cohesive energies of 22 transition metals missed by 0.4 eV per atom on average, and a compound carries its elements' errors in proportion.", "The states at the Fermi level are averaged over about 0.1 eV.", "A label such as Sc1 counts that element's sites, in the structure's order.", "The formation energy is relative to hcp Sc (ferromagnetic in r²SCAN, unlike the real metal; the moments lower that metal by about 40 meV per Sc atom), ferromagnetic bcc Fe and fcc Ir.", "Our list of phases has no other structure of this formula, so none was compared.", "r²SCAN puts the magnetic metals Cr, Fe and Co too low in energy beside many of their compounds, so one that has been made can seem unstable, most of all where that element is among its competing phases. In our tests, the formation energies of CoSb, Co₂P, Zr₂Co, HfCo₂, FeGe, FeSi and Cr₃Si lay about 0.1 to 0.2 eV per atom above measured ones, but those of Pt's alloys with Cr or Fe (CrPt₃, FePt, FePt₃ and Fe₃Pt) lay about as far below.", "r²SCAN can give a metal moments that are too large, or that the real one lacks, and can choose the wrong order."], "values": {"formation_energy_eV_per_atom": -0.371, "energy_above_hull_meV_per_atom": 137, "cohesive_energy_eV_per_atom": 5.02, "band_gap_eV": 0.0, "states_at_fermi_level_per_eV_per_atom": 0.79, "unenhanced_sommerfeld_coefficient_mJ_per_K2_per_mol_of_atoms": 1.85, "density_g_per_cm3": 5.94, "volume_Å3_per_atom": 19.94, "magnetic_order": "antiferromagnetic", "kind_of_order_is_decided_in_this_method": true, "net_moment_μB_per_formula_unit": 0.0, "formation_energy_with_spin_orbit_eV_per_atom": -0.368, "band_gap_with_spin_orbit_eV": 0.0, "states_at_fermi_level_with_spin_orbit_per_eV_per_atom": 0.77, "dimensions_of_bonding": 3, "is_polar": false, "nearest_neighbours_Å": {"Sc–Fe": 2.64, "Sc–Ir": 2.69}, "neighbours": {"Sc1": "2 Fe at 2.72 and 2.75 Å, 2 Ir at 2.77 and 2.78 Å and 8 Sc at 3.20 to 3.40 Å", "Sc2": "2 Fe at 2.64 and 2.72 Å, 2 Ir at 2.69 and 2.89 Å and 9 Sc at 3.06 to 3.49 Å", "Fe": "8 Sc (2 at 2.64, 4 at 2.72 and 2 at 2.75 Å) and 2 Fe at 2.76 Å", "Ir": "8 Sc at 2.69 to 2.89 Å"}, "lowest_mixture_of_other_formulas": [{"formula": "Sc11Ir4", "space_group": "Fm-3m", "share_of_atoms": 0.625, "formation_energy_eV_per_atom": -0.746, "structure_is_from": "the Materials Project"}, {"formula": "ScFe2", "space_group": "Fd-3m", "share_of_atoms": 0.25, "formation_energy_eV_per_atom": -0.164, "structure_is_from": "the Materials Project"}, {"formula": "Sc", "share_of_atoms": 0.125}], "energy_above_that_mixture_meV_per_atom": 137}, "structure": {"cell": {"a": 8.25, "b": 12.212, "c": 5.511, "beta": 120.49}, "sites": [["Sc", "8f", 0.1294, 0.1784, 0.0971], ["Sc", "8f", 0.1952, 0.4375, 0.2809], ["Fe", "4e", 0, 0.0018, 0.25], ["Ir", "4e", 0, 0.6385, 0.25]], "relaxed_in": "r²SCAN", "before_relaxation": {"source": "a calculated one from the Alexandria database", "space_group": "C2/c", "cell": {"a": 8.265, "b": 11.943, "c": 5.733, "beta": 122.92}, "sites": [["Sc", "8f", 0.1244, 0.1764, 0.0938], ["Sc", "8f", 0.2029, 0.4381, 0.2869], ["Fe", "4e", 0, 0.0007, 0.25], ["Ir", "4e", 0, 0.6356, 0.25]]}}, "run_times": {"relaxation_and_ground_state": ["The learned potential PET-OMat, first guess at the structure, which DFT may not use (12 atoms): 10 s on 4 vCPUs (AMD EPYC).", "r²SCAN single point, 2 runs (12 atoms): 29 s (192 k-points, light settings) and 42 s (45 k-points, spin-polarised) on 4 vCPUs (Intel Xeon).", "r²SCAN single point, 19 runs (spin-polarised): from 13 s (12 atoms, 192 k-points, light settings) to 2.6 min (24 atoms, 96 k-points, light settings) on 16 vCPUs, summing to 21 min.", "r²SCAN relaxation, 4 runs: from 25 s (24 atoms, 80 k-points, spin-polarised, 4 steps) to 2.0 min (24 atoms, 80 k-points, spin-polarised, 7 steps) on 16 vCPUs, summing to 3.5 min.", "r²SCAN single point, 3 runs (12 atoms, spin-polarised, light settings): from 37 s (160 k-points) to 54 s (192 k-points) on 16 vCPUs (Intel Xeon), summing to 2.2 min.", "r²SCAN single point with band energies (24 atoms, 192 k-points, bands at 160 k-points, spin-polarised): 3.4 min on 16 vCPUs (Intel Xeon).", "r²SCAN single point with density of states (24 atoms, 40 k-points, 320-point k-mesh for the density of states, spin-polarised): 31 s on 16 vCPUs (AMD EPYC).", "r²SCAN+SOC single point with density of states (24 atoms, 40 k-points, 320-point k-mesh for the density of states): 4.2 min on 16 vCPUs (Intel Xeon).", "Together these used 9.4 vCPU-hours."]}}